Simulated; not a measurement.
{"formula": "C7H6N2O8", "space_group": "C2", "property": "effective masses", "method": {"name": "r²SCAN+rVV10 without spin–orbit coupling or phonons, as the bare bands' conductivity masses, averaged over each edge's carriers at 300 K", "program": "The DFT code and BoltzTraP2 26.3.1", "known_error": "We have no test on crystals of molecules or on bands as narrow as its electrons', whose masses depend strongly on the functional, and whose real carriers often hop as small polarons."}, "notes": ["A carrier's mass is the harmonic mean over directions.", "The distance to the next band is the least at one k-point, among the states within 0.1 eV of the edge.", "Values are capped at 50 mₑ. A heavier mass is only rough, and the interpolation's noise can make it far too light.", "Coordinates of k are in the reciprocal axes of the conventional cell.", "The remaining notes are on the crystal's structure and ground state.", "In a crystal of molecules, the gap in r²SCAN+rVV10 was typically 35 to 45% narrower than by G₀W₀ in our tests."], "structure": {"cell": {"a": 15.875, "b": 5.727, "c": 12.238, "beta": 128.65}, "sites": [["C", "4c", 0.0234, 0, 0.2459], ["C", "4c", 0.0372, 0.8676, 0.3507], ["C", "4c", 0.0712, 0.9385, 0.1862], ["C", "4c", 0.0976, 0.6652, 0.393], ["C", "4c", 0.1299, 0.7349, 0.2265], ["C", "4c", 0.1449, 0.591, 0.332], ["C", "4c", 0.1738, 0.6572, 0.1561], ["H", "4c", 0.0017, 0.9209, 0.3985], ["H", "4c", 0.0622, 0.0493, 0.1081], ["H", "4c", 0.1706, 0.5455, 0.8522], ["H", "4c", 0.1798, 0.7323, 0.0039], ["H", "4c", 0.2277, 0.392, 0.3132], ["H", "4c", 0.2338, 0.7821, 0.8854], ["O", "4c", 0.0474, 0.3281, 0.8917], ["O", "4c", 0.0886, 0.2588, 0.7561], ["O", "4c", 0.1177, 0.6473, 0.5956], ["O", "4c", 0.133, 0.3254, 0.5162], ["O", "4c", 0.1527, 0.7934, 0.0578], ["O", "4c", 0.2131, 0.6652, 0.9229], ["O", "4c", 0.2029, 0.4004, 0.3725], ["O", "4c", 0.2248, 0.4706, 0.1906], ["N", "4c", 0.0418, 0.2085, 0.804], ["N", "4c", 0.117, 0.5357, 0.5091]], "relaxed_in": "r²SCAN+rVV10", "starting_structure": "a measured one from the Crystallography Open Database"}, "values": {"electron_mass_mₑ": 6.4, "electron_masses_by_direction_mₑ": {"along b": 4.1, "at 10° from c": 6.7, "at 10° from the normal to the bc plane": 14}, "electron_density_of_states_mass_mₑ": 7.4, "effective_density_of_conduction_states_at_300_K_per_cm3": 5e+20, "conduction_bottom_at": "near k = (0, 0.39, 0)", "distance_to_the_next_conduction_band_eV": 0.01, "hole_mass_mₑ": 2.4, "hole_masses_by_direction_mₑ": {"along b": 0.82, "at 9° from the normal to the ab plane": 22, "at 9° from a": "over 50"}, "hole_density_of_states_mass_mₑ": 4.9, "effective_density_of_valence_states_at_300_K_per_cm3": 2.7e+20, "valence_top_at": "zone-boundary point k = (1, 0, 0)", "distance_to_the_next_valence_band_eV": 0.18}, "ground_state": {"method": "r²SCAN+rVV10", "program": "dft", "energy_above_hull_meV_per_atom": 425, "magnetic_order": "none"}, "notes_on_the_results": {"notes": ["Holes, whose edge lies at the zone-boundary point k = (1, 0, 0): 0.82 mₑ along b, 21.6 at 9° from the normal to the ab plane and 230 at 9° from a, with a harmonic mean of 2.36. Their density-of-states mass, with all bands and valleys, is 4.92 mₑ. At the edge's own wavevector, the next band lies 0.28 eV lower. Among the states within 0.1 eV of the edge, that vertical distance falls to about 0.18 eV.", "The remaining notes are on the crystal's structure and ground state.", "Its volume ends 9% smaller than in the measured structure from which it began. The calculation leaves out thermal and zero-point expansion."]}, "run_times": {"this_property": ["r²SCAN+rVV10 single point with band energies, 6 runs (46 atoms, 24 k-points): from 8 s (bands at 1 k-point) to 77 s (bands at 320 k-points) on 16 vCPUs, summing to 4.2 min.", "BoltzTraP2, band interpolation and Boltzmann transport (46 atoms, 6 bands, 552 irreducible k-points): 5 s on 4 vCPUs (Intel Xeon).", "Together these used 67 vCPU-minutes."]}}